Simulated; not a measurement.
{"formula": "Ba2InTiO6", "space_group": "Fm-3m", "property": "relaxed structure and formation energy", "method": {"name": "r²SCAN", "program": "dft", "known_error": "On oxides and halides in our tests, it missed measured formation enthalpies by 0.07 eV per atom and volumes by 1% on average. Its competing phases and elements may have used any of our builds. Put on one zero, their energies agreed within 0.13 meV per atom in nine of ten, but about one magnetic run in fifty ended in another state."}, "notes": ["A learned potential took the relaxation's first steps, and DFT finished it. No distortion of lower symmetry was looked for, except any that an order of spins or orbitals brings, so the crystal may be unstable against one.", "The hull is built from a list of measured and predicted phases of these elements, in the same method. Most of those were relaxed by a learned potential and then loosely by DFT, which in a few left the potential's cell as it was.", "In our tests the cohesive energies of 22 transition metals missed by 0.4 eV per atom on average, and a compound carries its elements' errors in proportion.", "The states at the Fermi level are averaged over about 0.1 eV.", "Our list of phases has no other structure of this formula, so none was compared.", "r²SCAN can give a metal moments that are too large, or that the real one lacks, and can choose the wrong order."], "caution": "Some of these results are doubtful; see the notes after them.", "structure": {"cell": {"a": 8.236}, "sites": [["Ba", "8c", 0.25, 0.25, 0.25], ["In", "4a", 0, 0, 0], ["Ti", "4b", 0.5, 0.5, 0.5], ["O", "24e", 0.2617, 0, 0]], "relaxed_in": "r²SCAN", "before_relaxation": {"source": "a calculated one from the Alexandria database", "space_group": "Fm-3m", "cell": {"a": 8.335}, "sites": [["Ba", "8c", 0.25, 0.25, 0.25], ["In", "4a", 0, 0, 0], ["Ti", "4b", 0.5, 0.5, 0.5], ["O", "24e", 0.2621, 0, 0]]}}, "values": {"formation_energy_eV_per_atom": -2.73, "energy_above_hull_meV_per_atom": 48, "cohesive_energy_eV_per_atom": 5.55, "band_gap_eV": 0.0, "states_at_fermi_level_per_eV_per_atom": 0.58, "unenhanced_sommerfeld_coefficient_mJ_per_K2_per_mol_of_atoms": 1.36, "density_g_per_cm3": 6.34, "volume_Å3_per_atom": 13.97, "magnetic_order": "ferromagnetic", "kind_of_order_is_decided_in_this_method": true, "net_moment_μB_per_formula_unit": 1.0, "dimensions_of_bonding": 3, "is_polar": false, "nearest_neighbours_Å": {"Ti–O": 1.96, "In–O": 2.16, "Ba–O": 2.91}, "neighbours": {"Ba": "12 O at 2.91 Å [BaO₁₂ cuboctahedron]", "In": "6 O at 2.16 Å [InO₆ octahedron]", "Ti": "6 O at 1.96 Å [TiO₆ octahedron]", "O": "1 Ti at 1.96 Å, 1 In at 2.16 Å (Ti–O–In 180°) and 4 Ba at 2.91 Å"}, "shortest_distances_of_other_pairs_Å": {"Ba–In": 3.57, "Ba–Ti": 3.57}, "lowest_mixture_of_other_formulas": [{"formula": "Ba2TiO4", "space_group": "P2_1/c", "share_of_atoms": 0.35, "formation_energy_eV_per_atom": -3.286, "structure_is_from": "the Materials Project"}, {"formula": "In2O3", "space_group": "Ia-3", "share_of_atoms": 0.25, "formation_energy_eV_per_atom": -1.851, "structure_is_from": "the Materials Project"}, {"formula": "BaTiO3", "space_group": "R3m", "share_of_atoms": 0.25, "formation_energy_eV_per_atom": -3.408, "structure_is_from": "the Materials Project"}, {"formula": "BaO2", "space_group": "I4/mmm", "share_of_atoms": 0.15, "formation_energy_eV_per_atom": -2.087, "structure_is_from": "the Materials Project"}], "energy_above_that_mixture_meV_per_atom": 48}, "notes_on_the_results": {"notes": ["Through its 12 O, Ba shares faces with 6 Ba, 4 In and 4 Ti, and corners with 12 Ba. Through its 6 O, In shares faces with 8 Ba, and corners with 6 Ti. Through its 6 O, Ti shares faces with 8 Ba, and corners with 6 In.", "The formation energy is relative to bcc Ba, tetragonal In, ω-Ti (lower in r²SCAN than its usual form) and O₂ molecules.", "The crystal's carriers and moments are those of holes in its anions' p bands. A functional without exact exchange spreads such holes too far, and so can a hybrid on the same symmetric structure. A real crystal would probably trap them, on single anions or in bonds between two, and not be a magnetic metal."]}, "run_times": {"relaxation_and_ground_state": ["The learned potential PET-MAD, first guess at the structure, which DFT may not use (10 atoms): 17 s on 4 vCPUs (AMD EPYC).", "r²SCAN single point, 9 runs: from 6 s (10 atoms, 4×4×4 k-mesh, spin-polarised) to 37 s (20 atoms, 108 k-points, spin-polarised, light settings) on 4 vCPUs (AMD EPYC), summing to 2.4 min.", "r²SCAN single point, 3 runs (20 atoms, 108 k-points, spin-polarised, light settings): 9 to 14 s each on 16 vCPUs (AMD EPYC), summing to 34 s.", "r²SCAN relaxation (10 atoms, 7×7×7 k-mesh, spin-polarised, 5 steps): 10 s on 16 vCPUs (AMD EPYC).", "r²SCAN single point with band energies (10 atoms, 9×9×9 k-mesh, bands at 68 k-points, spin-polarised): 9 s on 16 vCPUs (AMD EPYC).", "r²SCAN single point with band energies (10 atoms, 9×9×9 k-mesh, bands at 12 k-points, spin-polarised): 15 s on 4 vCPUs (AMD EPYC).", "Together these used 26 vCPU-minutes."]}}